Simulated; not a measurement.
{"formula": "Cs2Ce(PO4)2", "space_group": "P-3m1", "property": "electric field gradients and quadrupole couplings", "method": {"name": "r²SCAN", "program": "dft", "known_error": "In our tests on 74 crystals, 83 quadrupole couplings of various elements lay typically 10% from the measured ones, and within 25% four times in five, though small ones can be far off."}, "notes": ["The gradients are for atoms at rest. Vzz is the tensor's principal value of largest size. A coupling is the size of eQVzz/h, for the isotope's tabulated quadrupole moment Q (Stone, IAEA, INDC(NDS)-0833, 2021). A site's number counts its element's sites in the structure's order.", "Spin–orbit coupling is left out, which can move the gradients at and beside Ce. In our tests it moved some heavy elements' by next to nothing, and Bi's in Bi₂Se₃ by over half.", "The remaining notes are on the crystal's structure and ground state.", "The gap in r²SCAN is typically 20 to 30% too narrow, by our tests."], "values": {"sites": {"Cs": {"Vzz_1e21_V_per_m2": -2.34, "asymmetry": 0.0, "isotope": "133Cs", "quadrupole_coupling_size_MHz": 0.194, "highest_NQR_line_MHz": 0.042}, "Ce": {"Vzz_1e21_V_per_m2": 3.73, "asymmetry": 0.0}, "P": {"Vzz_1e21_V_per_m2": -2.73, "asymmetry": 0.0}, "O1": {"Vzz_1e21_V_per_m2": 7.48, "asymmetry": 0.0, "Vzz_axis": "along c (towards a neighbouring P)", "isotope": "17O", "quadrupole_coupling_size_MHz": 4.63, "highest_NQR_line_MHz": 1.39}, "O2": {"Vzz_1e21_V_per_m2": 8.36, "asymmetry": 0.05, "Vzz_axis": "towards a neighbouring P", "isotope": "17O", "quadrupole_coupling_size_MHz": 5.17, "highest_NQR_line_MHz": 1.55}}}, "structure": {"cell": {"a": 5.683, "c": 9.469}, "sites": [["Cs", "2d", "1/3", "2/3", 0.3341], ["Ce", "1a", 0, 0, 0], ["P", "2d", "1/3", "2/3", 0.8058], ["O", "2d", "1/3", "2/3", 0.6464], ["O", "6i", 0.1857, 0.8143, 0.8631]], "relaxed_in": "r²SCAN", "starting_structure": "a guess, made by putting other elements into another crystal's structure, and relaxing or resizing it with learned potentials"}, "ground_state": {"method": "r²SCAN", "program": "dft", "energy_above_hull_meV_per_atom": 0, "magnetic_order": "none"}, "notes_on_the_results": {"notes": ["By Löwdin's projections, O1's p orbital along the axis of Vzz holds 1.55 electrons, and the two across it 1.75 each on average; O2's p orbital along the axis of Vzz holds 1.52 electrons, and the two across it 1.75 each on average. These counts move charge from anions to cations, so they compare only between sites with like neighbours, and to about 0.03 electron. In our tests such counts followed large changes of a gradient, but not always those of about 10%."]}, "run_times": {"this_property": ["r²SCAN single point with electric field gradients (13 atoms, 196 k-points): 21 s on 4 vCPUs (Intel Xeon).", "r²SCAN single point (13 atoms, 196 k-points): 23 s on 4 vCPUs (Intel Xeon).", "Together these used 2.9 vCPU-minutes."]}}